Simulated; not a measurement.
{"formula": "LaAg", "space_group": "Pm-3m", "property": "the elastic constants, and the bulk, shear and Young's moduli, in HSE06+D3", "method": {"name": "small strains in HSE06, starting from the crystal as relaxed in HSE06+D3", "program": "dft", "run_in": "HSE06+D3", "as_run": ["The DFT code strained the relaxed crystal in HSE06+D3. Its stresses are corrected for a coarse k-mesh by runs of r²SCAN+rVV10. r²SCAN has next to no gap there, so that correction is rough."], "in_general": "The crystal is relaxed in HSE06, with D3 dispersion if its ground state is in HSE06+D3 or has layers, chains or molecules, and strained slightly along each independent direction, in its magnetic order. Each cell's atoms are relaxed on a coarse k-mesh, and r²SCAN's change of stress on a fine one corrects for that, except in magnetic, correlated or nearly gapless insulators. The moduli are Hill's means at 0 K. The DFT code relaxes the crystal and each strained cell's atoms, and gives the stresses. Our own scripts combine them and fit the constants."}, "caution": "Some of these results are doubtful; see the notes after them.", "values": {"bulk_modulus_in_HSE06+D3_in_GPa": 59, "shear_modulus_in_HSE06+D3_in_GPa": 22, "Young's_modulus_in_HSE06+D3_in_GPa": 58}, "structure": {"cell": {"a": 3.746}, "sites": [["La", "1a", 0, 0, 0], ["Ag", "1b", 0.5, 0.5, 0.5]], "relaxed_in": "HSE06+D3", "starting_structure": "a calculated one from the Materials Project"}, "notes_on_the_results": {"notes": ["The DFT code strained the relaxed crystal in HSE06+D3. Its stresses are corrected for a coarse k-mesh by runs of r²SCAN+rVV10. r²SCAN has next to no gap there, so that correction is rough.", "Elastic constants in GPa (atoms relaxed under strains of about 2%): C₁₁ = 77.2, C₁₂ = 50.2, C₄₄ = 30.0.", "A polycrystal, by Hill's mean: bulk modulus 59.2 GPa, shear modulus 21.8 GPa, Young's modulus 58.2 GPa, Poisson's ratio 0.34.", "With 1,372 k-points on the coarse mesh in place of 864, the bulk and shear moduli are 59.1 and 21.1 GPa, and single strains' stiffnesses move by up to 9%.", "Held at the hybrid's lattice and not its own, and with its atoms relaxed, r²SCAN+rVV10 gives a bulk modulus of 66.4 GPa and a shear modulus of 17.4 GPa."], "on_the_method": {"caveats": ["With 1,372 k-points on the coarse mesh in place of 864, the bulk and shear moduli are 59.1 and 21.1 GPa, and single strains' stiffnesses move by up to 9%."]}}, "run_times": {"this_calculation": ["r²SCAN+rVV10 relaxation in a fixed cell for the elastic constants, 3 runs (2 atoms, 22×22×22 k-mesh, 1 step): 3 to 23 s each on 16 vCPUs, summing to 49 s.", "HSE06+D3 relaxation in a fixed cell for the elastic constants, 2 runs (2 atoms, 864 k-points, 1 step): 40 to 72 s each on 16 vCPUs.", "r²SCAN+rVV10 single point for the elastic constants, 4 runs (2 atoms): from 3 s (864 k-points) to 5 s (1,372 k-points) on 4 vCPUs (AMD EPYC), summing to 16 s.", "r²SCAN+rVV10 single point for the elastic constants, 2 runs (2 atoms, 22×22×22 k-mesh): 6 to 12 s each on 16 vCPUs.", "HSE06+D3 single point for the elastic constants, 2 runs (2 atoms, 1,372 k-points): 81 s to 4.4 min each on 16 vCPUs.", "Together these used 2.3 vCPU-hours."]}}